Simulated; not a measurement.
{"conductor": "CuAl2 (θ phase)", "boundary": "Σ5 (310)[001] symmetric tilt boundary", "disorientation_deg": 36.9, "guest": "S in place of Cu", "series": ["The resistance that guests add to the Σ5 (310)[001] symmetric tilt boundary of CuAl2 (θ phase)", "The resistance that S adds to conductors' grain boundaries"], "method": "Landauer transmission at zero bias between two semi-infinite perfect crystals, from plane-wave PAW DFT in our DFT code, in r²SCAN, PBEsol and LAK (the meta-GGA of Lebeda, Aschebrock and Kümmel), all on one structure. The junction's potential comes from a slab of 162 atoms, with about 15 Å or more of each crystal, k-points that span 38 Å or more, a Gaussian smearing of 0.1 eV and no search for lower electronic states. Each crystal's potential comes from a bulk run of its own. The plane waves fade out smoothly around 450 eV in r²SCAN, 360 eV in PBEsol and 570 eV in LAK. The conductance per area, G, is averaged over the electrons' energies at 300 K, with the atoms at rest, and is summed over 882 inequivalent k-points in r²SCAN, which the program refined. With G₁ and G₂ the perfect crystals' ballistic conductances, the specific resistance is 1/G − (1/G₁ + 1/G₂)/2, a formula that takes the arriving electrons' directions to be randomised. 1 fΩ m² is 10⁻¹⁵ Ω m². Those sizes and methods are of the cell with 2.2 guests per nm². The clean boundary has the same cutoffs, in its own repeat.", "structure_found_by": "The clean boundary is flat, ordered and at 0 K. 829 trials on interatomic potentials, ranked by the learned potential PET-MAD, proposed its forms, at the crystal's own composition. r²SCAN relaxed the best in a periodic bicrystal, whose boundaries are about 13 Å apart, and this is the lowest that ended soundly, or the simplest that ties with it. It was then set between two perfect crystals at r²SCAN's lattice, which were held at the offset of that bicrystal's grains, and r²SCAN relaxed the 21 Å between them again, in a slab with about 7 Å or more of each. At 1.1 guests per nm², a learned potential proposed the guest's sites, r²SCAN relaxed 3 of them, and the lowest sound one was taken. Each denser cell starts from that site in a smaller repeat, with no new search, so it needn't be the lowest form at its coverage, and whether it would form wasn't calculated. Every cell was relaxed as a bicrystal with guests at one of its two boundaries, whose grains could part and slide, and then between perfect crystals as the clean one was. The guests are an ordered array, and not a random one. The dilute guest had no moment over 0.1 μB, so no cell has spin.", "tests": "On 15 ordered grain boundaries in 11 conductors, 25 Å of each crystal in the slab changed the resistance by at most 0.5%. Relaxing a region about 10 Å thicker around each of those boundaries changed its resistance by at most 2%. As a second code, SIESTA with TBtrans repeated 200 of our smaller ordered boundaries in PBEsol, on the same structures and by the same formula. Of those, 95 had a guest, and 183 were drawn at random. It gave no result on 2 more. Our DFT code's whole resistance differed from SIESTA's by a median 1.3%, and by at most 20%. In seven null tests, in which the guest was the host's own atom in a shaken supercell, the resistance came within 1.5% of the clean boundary's, and our margin for a real change is twice that. Without the refined run, what the guests add in the main method moved by a median 0.2% of the clean boundary's resistance, and by at most 3%, in 51 cells of 19 cases. A null test at copper's coherent twin was then 3.6% off, so without that run the margin is 7% at a boundary that reflects under a tenth.", "lab_check": "We found no usable measurement of what a known amount of an impurity adds to a boundary's resistance. On elemental metals' clean boundaries this method missed its lab check, as in earlier studies, since real polycrystals resisted up to several times as much.", "doubts": ["Some of these results are doubtful; see the notes after them."], "the_dilute_site": {"about": "In r²SCAN, PBEsol and RPBE, on r²SCAN's structures, scaled to each method's lattice, at a fixed length and at 0 K. A negative energy favours the boundary over the guest's lowest such site in the bulk. In 20 tests, twice the area moved such an energy by about 0.04 eV on average (3 to 6% of the mean size), and by 0.2 eV at most. The lab check above isn't of these energies.", "sort": "in place of Cu", "distance_from_the_boundary's_plane_A": 1.25}, "by_coverage": [{"guests_per_nm2": 1.1, "guests'_spacing_along_their_rows_and_between_those_A": [9.6, 9.5], "doubts": ["Some of these results are doubtful; see the notes after them."], "results": {"r²SCAN": {"specific_resistance_fOhm_m2": 0.679, "conductance_per_fOhm_m2": 0.5684, "perfect_crystal's_ballistic_conductance_per_fOhm_m2": 0.926, "percent_of_channels_reflected": 38.6, "program's_estimate_of_the_k_sum's_error_in_the_conductance_percent": 0.8}, "PBEsol": {"specific_resistance_fOhm_m2": 0.634, "conductance_per_fOhm_m2": 0.5955, "perfect_crystal's_ballistic_conductance_per_fOhm_m2": 0.957, "percent_of_channels_reflected": 37.8, "program's_estimate_of_the_k_sum's_error_in_the_conductance_percent": 0.8}, "LAK": {"specific_resistance_fOhm_m2": 0.704, "conductance_per_fOhm_m2": 0.5544, "perfect_crystal's_ballistic_conductance_per_fOhm_m2": 0.909, "percent_of_channels_reflected": 39.0, "program's_estimate_of_the_k_sum's_error_in_the_conductance_percent": 0.9}}, "clean_boundary's_specific_resistance_fOhm_m2": {"r²SCAN": 0.502, "PBEsol": 0.447, "LAK": 0.524}, "added_resistance_fOhm_m2": {"r²SCAN": 0.177, "PBEsol": 0.187, "LAK": 0.18}, "added_as_percent_of_the_clean": {"r²SCAN": 35, "PBEsol": 42, "LAK": 34}, "agreement": "All 3 methods with a value have it raise the resistance, by 34% to 42%.", "in_r²SCAN": {"guest's_neighbours_within_1.25_times_its_shortest_bonds_A": {"Al": [2.32, 2.46, 2.47, 2.58, 2.62], "Cu": [2.33]}, "widening_over_the_clean_boundary_A": 0.06, "grains'_slide_from_the_start_A": 0.05, "largest_change_in_a_distance_under_3.5_A_from_the_start_A": 0.03, "guest's_Bader_charge_e": "left out, as the program doubted its basins"}, "notes_on_the_results": {"doubts": ["In r²SCAN and PBEsol and LAK this cell or the clean one lacks the second, refined self-consistent run, so their difference is less sure."]}}, {"guests_per_nm2": 2.2, "guests'_spacing_along_their_rows_and_between_those_A": [4.8, 9.5], "doubts": ["Some of these results are doubtful; see the notes after them."], "results": {"r²SCAN": {"specific_resistance_fOhm_m2": 0.824, "conductance_per_fOhm_m2": 0.5243, "perfect_crystal's_ballistic_conductance_per_fOhm_m2": 0.923, "percent_of_channels_reflected": 43.2, "program's_estimate_of_the_k_sum's_error_in_the_conductance_percent": 1.0}, "PBEsol": {"specific_resistance_fOhm_m2": 0.774, "conductance_per_fOhm_m2": 0.5494, "perfect_crystal's_ballistic_conductance_per_fOhm_m2": 0.956, "percent_of_channels_reflected": 42.5, "program's_estimate_of_the_k_sum's_error_in_the_conductance_percent": 0.9}, "LAK": {"specific_resistance_fOhm_m2": 0.857, "conductance_per_fOhm_m2": 0.5105, "perfect_crystal's_ballistic_conductance_per_fOhm_m2": 0.907, "percent_of_channels_reflected": 43.7, "program's_estimate_of_the_k_sum's_error_in_the_conductance_percent": 1.0}}, "clean_boundary's_specific_resistance_fOhm_m2": {"r²SCAN": 0.502, "PBEsol": 0.447, "LAK": 0.524}, "added_resistance_fOhm_m2": {"r²SCAN": 0.322, "PBEsol": 0.327, "LAK": 0.333}, "added_as_percent_of_the_clean": {"r²SCAN": 64, "PBEsol": 73, "LAK": 63}, "agreement": "All 3 methods with a value have it raise the resistance, by 63% to 73%.", "in_r²SCAN": {"guest's_neighbours_within_1.25_times_its_shortest_bonds_A": {"Al": [2.31, 2.45, 2.47, 2.6, 2.6], "Cu": [2.32]}, "widening_over_the_clean_boundary_A": 0.12, "grains'_slide_from_the_start_A": 0.36, "largest_change_in_a_distance_under_3.5_A_from_the_start_A": 0.37, "guest's_Bader_charge_e": -1.84}, "notes_on_the_results": {"doubts": ["From its start at the searched site the grains slid by 0.4 Å, and neighbours' distances changed by up to 0.4 Å. So the boundary has changed its form, and the added resistance includes that.", "In r²SCAN and PBEsol and LAK this cell or the clean one lacks the second, refined self-consistent run, so their difference is less sure."]}}], "the_boundary": {"about": "In r²SCAN, for the clean boundary in the periodic bicrystal. A bond joins unlike atoms within 3.2 Å. An atom is disturbed if its neighbours lie, as a root mean square, over a tenth of the shortest bond from their places in either grain.", "lattice_constants_A": [6.001, 6.001, 4.8], "energy_J_m2": 0.273, "excess_volume_A3_per_A2": 0.07, "repeat's_area_A2": 45.5, "the_boundary's_plane_is": "a mirror", "disturbed_atoms_per_nm2": 22.0, "net_bonds_missing_per_nm2": 0.0, "shortest_distances_A": {"bicrystal": {"Al–Al": 2.64, "Al–Cu": 2.38, "Cu–Cu": 2.35}, "bulk": {"Al–Al": 2.7, "Al–Cu": 2.56, "Cu–Cu": 2.4}}}, "structure_at_2.2_guests_per_nm2": {"guest's_place_among_the_atoms_between_counted_from_0": 29, "repeat_in_the_plane_A": [[4.7997, 0.0, 0.0], [2.3999, 9.4891, 0.0]], "lower_crystal": {"fills_the_heights_below_A": 2.865, "vectors_A": [[4.7997, 0.0, 0.0], [-2.3999, 9.4891, 0.0], [-2.3999, 3.7956, 1.8978]], "atoms_A": [["Cu", 1.192, 2.854, 5.712], ["Cu", 3.592, 2.854, 5.712], ["Al", -0.008, -0.598, 7.869], ["Al", 2.392, 4.407, 7.35], ["Al", -0.008, 2.594, 7.954], ["Al", 2.392, 1.216, 7.265]]}, "atoms_between_A": [["Al", 4.785, 3.113, 3.468], ["Al", 4.792, 6.313, 3.541], ["Cu", 5.993, 8.554, 3.808], ["Cu", 3.59, 8.547, 3.813], ["Al", 2.389, 1.299, 4.076], ["Al", 2.386, 4.501, 4.161], ["Al", 2.388, 6.923, 5.367], ["Al", 4.79, 0.616, 5.448], ["Cu", 1.183, 2.848, 5.693], ["Cu", 3.586, 2.861, 5.725], ["Al", 4.782, 5.111, 5.951], ["Al", 4.797, 8.282, 6.05], ["Al", 2.389, 1.195, 7.241], ["Al", 2.362, 4.48, 7.242], ["Cu", 5.989, 6.665, 7.607], ["Cu", 3.597, 6.663, 7.616], ["Al", 2.391, 8.889, 7.871], ["Al", 4.797, 2.591, 7.944], ["Al", 4.812, 5.017, 9.212], ["Al", 4.796, 8.163, 9.291], ["Cu", 3.579, 0.955, 9.497], ["Cu", 1.195, 0.929, 9.505], ["Al", 2.378, 3.244, 9.565], ["Al", 2.419, 6.37, 9.84], ["Al", 4.823, 2.612, 10.967], ["Al", 2.312, 8.816, 11.098], ["Cu", 1.236, 4.859, 11.4], ["Al", 2.319, 0.741, 11.744], ["Al", 4.683, 6.966, 11.758], ["S", 2.751, 3.27, 12.14], ["Al", 4.479, 4.595, 13.268], ["Cu", 3.503, 8.593, 13.359], ["Cu", 5.903, 8.659, 13.372], ["Al", 4.795, 1.343, 13.432], ["Al", 2.207, 6.358, 13.47], ["Al", 2.006, 3.158, 14.323], ["Al", 2.288, 0.668, 15.036], ["Al", 4.647, 7.214, 15.112], ["Cu", 3.311, 5.019, 15.416], ["Cu", 5.725, 5.021, 15.432], ["Al", 7.06, 8.941, 15.683], ["Al", 4.451, 2.78, 15.744], ["Al", 2.127, 6.612, 16.987], ["Al", 2.1, 3.454, 17.15], ["Cu", 0.95, 1.171, 17.231], ["Cu", 3.347, 1.148, 17.295], ["Al", 4.548, 8.42, 17.559], ["Al", 4.516, 5.236, 17.67], ["Al", 4.531, 2.794, 18.849], ["Al", 6.941, 9.123, 18.93], ["Cu", 3.331, 6.89, 19.193], ["Cu", 5.729, 6.883, 19.206], ["Al", 2.129, 4.667, 19.508], ["Al", 2.13, 1.437, 19.527], ["Al", 4.529, 8.528, 20.744], ["Al", 4.53, 5.33, 20.846], ["Cu", 3.329, 3.084, 21.087], ["Cu", 0.929, 3.079, 21.086], ["Al", 4.526, 0.842, 21.339], ["Al", 2.131, 7.148, 21.438], ["Al", 2.131, 4.728, 22.64], ["Al", 2.129, 1.533, 22.723], ["Cu", 3.327, 8.786, 22.984], ["Cu", 5.729, 8.786, 22.991], ["Al", 4.528, 6.548, 23.257], ["Al", 4.531, 3.353, 23.329]], "upper_crystal": {"fills_the_heights_above_A": 23.934, "vectors_A": [[-4.7997, 0.0, 0.0], [2.3999, -9.4891, 0.0], [2.3999, -3.7956, 1.8978]], "atoms_A": [["Cu", 0.928, 1.196, 17.292], ["Cu", -1.472, 1.196, 17.292], ["Al", 2.128, 4.647, 19.449], ["Al", -0.272, -0.357, 18.93], ["Al", 2.128, 1.456, 19.534], ["Al", -0.272, 2.834, 18.845]]}}, "notes_on_the_results": {"doubts": ["Its disturbed atoms lie in separate layers, or spread over more than 9 Å, so it may include a fault beside the named boundary, and its values are those of the whole."]}, "run_times": ["r²SCAN relaxation between two leads, in our DFT code (114 atoms): 16 s on one H200.", "r²SCAN relaxation of a bicrystal and its third vector, in our DFT code, 2 runs (84 to 168 atoms): 72 to 153 s each on 32 vCPUs (AMD EPYC 9755).", "r²SCAN relaxation of a bicrystal and its third vector, in our DFT code, 2 runs (84 to 168 atoms): 10 to 11 s each on one H100.", "r²SCAN relaxation between two leads, in our DFT code, 2 runs (114 to 228 atoms): 111 to 240 s each on 32 vCPUs (AMD EPYC 9755).", "r²SCAN transmission in our DFT code, 2 runs (162 to 324 atoms): 82 to 304 s each on one H100.", "PBEsol transmission in our DFT code (324 atoms): 250 s on one H100.", "LAK transmission in our DFT code, 2 runs (162 to 324 atoms): 117 to 457 s each on one H100.", "PBEsol transmission in our DFT code, 2 runs (162 atoms): 914 to 1,769 s each on 32 vCPUs (AMD EPYC 9755).", "r²SCAN transmission in our DFT code (162 atoms): 2,022 s on 32 vCPUs (AMD EPYC 9755).", "LAK transmission in our DFT code (162 atoms): 6,502 s on 32 vCPUs (Intel Xeon)."]}